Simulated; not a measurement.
{"formula": "Ag7Au4Sb", "space_group": "C2/m", "property": "Mössbauer parameters", "of": {"nucleus": "121Sb"}, "method": {"name": "r²SCAN", "program": "dft", "known_error": "In our tests its isomer shifts missed 16 measured ones by 0.5 mm/s on average, and its quadrupole couplings missed 83 measured ones of various elements, three of them Sb's, by 10% in the median."}, "notes": ["The parameters are for atoms at rest. Velocities are for the γ ray of 37.13 keV. The coupling is eQVzz, for the ground level's tabulated quadrupole moment Q of −543 mb (Stone, IAEA, INDC(NDS)-0833, 2021).", "The isomer shift is against InSb, from the density at the nucleus by a straight line that is fitted to the measured shifts of 16 sites. In our tests that line put InSb itself at +0.47 mm/s, and not at zero. How well it ranks similar crystals hasn't been tested.", "Spin–orbit coupling is left out, which can move the gradients at and beside Au and Sb. In our tests it moved some heavy elements' by next to nothing, and Bi's in Bi₂Se₃ by over half."], "caution": "Some of these results are doubtful; see the notes after them.", "structure": {"cell": {"a": 9.319, "b": 4.15, "c": 11.879, "beta": 109.63}, "sites": [["Ag", "2a", 0, 0, 0], ["Ag", "4i", 0.0001, 0, 0.2419], ["Ag", "4i", 0.3318, 0, 0.5911], ["Ag", "4i", 0.3356, 0, 0.838], ["Au", "4i", 0.3316, 0, 0.3241], ["Au", "4i", 0.3323, 0, 0.0808], ["Sb", "2c", 0, 0, 0.5]], "relaxed_in": "r²SCAN", "starting_structure": "a calculated one from the Alexandria database"}, "values": {"sites": {"Sb": {"isomer_shift_mm_per_s": -2.14, "quadrupole_coupling_mm_per_s": 3.28, "Vzz_1e21_V_per_m2": -7.47, "asymmetry": 0.69, "Vzz_axis": "at 33° to its shortest bond (to Ag)"}}}, "ground_state": {"method": "r²SCAN", "program": "dft", "energy_above_hull_meV_per_atom": 36, "magnetic_order": "none"}, "notes_on_the_results": {"notes": ["At Sb, a coarser mesh of k-points changes the quadrupole coupling by 0.19 mm/s.", "By Löwdin's projections, Sb's valence shell holds 1.84 s and 3.78 p electrons, of which the p orbital along the axis of Vzz holds 1.31 electrons, and the two across it 1.24 each on average. These counts move charge from anions to cations, so they compare only between sites with like neighbours, and to about 0.03 electron. In our tests an imbalance of under 0.2 electron followed the gradient poorly. In a few test crystals an s electron was worth about −19 mm/s of shift, and a p electron +1."]}, "run_times": {"this_property": ["r²SCAN single point with electric field gradients, 2 runs (12 atoms): 14 s (432 k-points) and 25 s (864 k-points) on 16 vCPUs (AMD EPYC).", "r²SCAN single point (12 atoms, 432 k-points): 27 s on 16 vCPUs (AMD EPYC).", "Together these used 18 vCPU-minutes."]}}